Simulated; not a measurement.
{"title": "Selective deposition: Mo(MeCp)(CO)₂(NO) [dicarbonyl(methylcyclopentadienyl)(nitrosyl)molybdenum] on a layer of the inhibitor SiMe₂(NMe₂)₂ [bis(dimethylamino)dimethylsilane] on amorphous Al₂O₃ with 7.2 OH per nm²", "layer": {"each_molecule_binds_by": "SiMe₂(NMe₂)₂ + H* → SiC₄H₁₂N* + C₂H₇N", "molecules_in_the_full_cell": 2, "molecules_per_nm2": 1.8, "note": "The layer is taken as given here, whether or not it would form and last at a process's temperature."}, "notation": "A star marks what is bound to the surface, and an inhibitor's group is written as its formula in square brackets.", "series": [{"series": "Selective deposition: Mo(MeCp)(CO)₂(NO) [dicarbonyl(methylcyclopentadienyl)(nitrosyl)molybdenum] on a layer of SiMe₂(NMe₂)₂ [bis(dimethylamino)dimethylsilane] on each surface", "what_changes": "the surface"}, {"series": "Selective deposition: each precursor on a layer of SiMe₂(NMe₂)₂ [bis(dimethylamino)dimethylsilane] on amorphous Al₂O₃ with 7.2 OH per nm²", "what_changes": "the precursor"}, {"series": "Selective deposition: Mo(MeCp)(CO)₂(NO) [dicarbonyl(methylcyclopentadienyl)(nitrosyl)molybdenum] on a layer of each inhibitor on amorphous Al₂O₃ with 7.2 OH per nm²", "what_changes": "the inhibitor"}], "method": {"slab": "The slab was cut from a glass that the learned potential PET-MAD-S 1.6 quenched from the melt, and that r²SCAN+rVV10 relaxed to zero stress. Its lower part is held, and carries three split water molecules. That potential placed the water, and annealed the slab, and r²SCAN+rVV10 then chose among several forms. Learned potentials proposed the layer's packing. For this record DFT relaxed all but the 52 held atoms of the slab's 145 (Al₃₆Si₂C₈H₃₆N₂O₆₁), in a periodic cell of 10.36 by 10.70 Å at 90° (1.11 nm²) that is 32.5 Å high. Those atoms and that height are the full layer's.", "dft": "Plane-wave PAW DFT, with a cutoff of 540 eV (around which the plane waves fade out), the Γ point alone, Gaussian smearing of 0.01 eV and a dipole correction. Each gas is one molecule in a box, at the same cutoff. Structures were converged on r²SCAN+rVV10's own forces, to 0.05 eV/Å, or at worst 0.1, unless a doubt says otherwise, by our optimiser, in which a learned potential only chooses the next point. Each energy is then a single point with a search for lower electronic states, magnetic ones included. The values in HSE06-D3(BJ), optB88-vdW, rev-vdW-DF2 and ωB97M-V are such single points on r²SCAN+rVV10's structures, and not those methods' own minima or saddles.", "search": "The structures were proposed by the potential PET-MAD (PET-MAD-S 1.6, learned from r²SCAN without spin), with D3(BJ) added. For binding, the whole precursor was dropped on the layer from up to 32 starts, and the lowest were briefly annealed with the layer. A reaction's own start counts as bound too, unless the potential's way in to it has a hump that would hinder it. A lower start behind such a hump is noted, or listed as a reaction if it binds by over 1.8 eV. Each search's energies count from the lowest, in DFT, of a few forms of the layer alone, among them any lower one that it had itself made. These reactions were searched, unless a note says otherwise: the sort that is fastest on the clean face and up to two others, at the roomiest places that the layer leaves, and the likeliest of a few sorts of attack on the inhibitor. For each, the precursor was lowered into the layer from up to 32 starts, held with its bonds half made, and annealed. The lowest structures were climbed to saddles, or scanned along those bonds. Where the top was low, the precursor was also drawn back out by stages, to look for a higher point on its way in. DFT then converged the best path's top and its products, but didn't follow the path between them. A saddle has a negative curvature in DFT along the reacting bonds, and may have soft unstable motions besides. Where none was reached, the top is a structure that springs held, without the springs' energy, which can lie above or below the true saddle. Where the way in has a top too, the values are for the one whose free energy at 500 K is estimated to be higher, and each rate takes whichever is higher by its own method and temperature. A second learned potential also annealed some of the best structures, and its structure is used where DFT found that clearly lower. A lower pose or path, or another reaction altogether, may exist.", "states": "All of these are r²SCAN+rVV10's, unless a key names another method. An atom's number is its place in the cell, and a bonded neighbour is any atom within about 1.3 times the sum of the covalent radii, which at a saddle can be a mere contact. Energies count from the surface before the step, with any arriving gas far away. A slab's gap and edges are those of the whole thin slab at its k-points, surface states and underside included, so they aren't the material's own. The dipole is the whole cell's, and is positive where its positive end is on top. The room above a site is the mean distance to the inhibitors' nearest heavy atom from points 1.5, 3 and 4.5 Å above it, each counted up to 6 Å. Positions are those of the precursor and the atoms that hold it, with the vacuum along +z.", "rates": "Rates are by transition-state theory, from each named method's energies on r²SCAN+rVV10's structures, with a value for each temperature. The spread is the range of the methods' logarithms. rev-vdW-DF2 and optB88-vdW are close kin, so their agreement shows little. Gases are ideal, with their translation, rigid rotation, symmetry number and spin. Calculated vibrations are r²SCAN+rVV10's harmonic ones, of the whole molecule and of the surface's light atoms that it engages. A small imaginary one counts as real, and any under 50 cm⁻¹ is raised to that. Estimated vibrations come from a rule of ours, which turns a gas's rigid motions into soft vibrations and is fitted to calculated ones, so their prefactors are only typical ones. On 919 calculated states, most of them outside that fit, it misses the free energy's thermal part by 12% on average (about 13-fold in a rate at 280 °C), and by far more with bulky ligands, so it's shifted to match a like calculated state where there is one. For a bulky precursor that is bonded or reacting on an insulator's layer, that shift instead comes from fits of ours to how tightly its structure is held, made on about 4,000 calculated states. With each face left out in turn, they miss those states' thermal part by 5% on average (about threefold in a rate at 250 °C). They're less sure in the most crowded states, and at a top that is no saddle. Every site is taken to cover 0.2 nm², to match the calculated one, to ignore its neighbours and to trap each molecule that strikes it while it's empty. Desorption follows from that by detailed balance. “At once” marks a constant over kT/h, about 10¹³ s⁻¹, where this theory fails and no spread is given. A reaction's rate is how fast an unreacted site is converted for good, if that were its only reaction. A product can fall back until its by-product leaves, or until a further step uses it up, which is assumed to take a second. Only the time that a site spends unreacted is counted, so a rate can exceed that step's. The rate includes the wait for a molecule, so it can't exceed the collisions, and methods that all reach that limit may still differ on the barrier. Tunnelling, other conformers and a weakly bound molecule's free gliding are left out, so the spread isn't the whole error. These are single steps on an ideal face, and not rates of growth."}, "known_errors": ["This method's transition states missed our check against measurements: r²SCAN+rVV10 put 18 of 19, mostly of small molecules on silicon and metals, lower against the gas than experiments do, and was off by 0.38 eV on average (76% of their mean size, or 3.7 decades in a rate at 250 °C), and rev-vdW-DF2 by 0.30 eV (59%). A second check judged r²SCAN+rVV10's mean errors by pass marks that we fixed beforehand. Its measurements are mostly of small molecules, and its desorptions mostly of weakly bound ones, near 200 K. The 55 free-energy barriers to desorption from metals were 22% off, mostly too high, which passes, but is no better than guessing one value for all (rev-vdW-DF2 was 30% off, mostly too low, and misses). Without Au and Ag r²SCAN+rVV10's error is 32%, which would miss. The 31 on bare oxides and graphite were 18% off, which passes (rev-vdW-DF2 was 29% off, and misses). The 20 prefactors of desorption were 1.5 decades off, mostly too high, which only just passes, but is no better than guessing one value for all. The 16 free-energy barriers to a first reaction on metals were 26% off, mostly too low, which misses (rev-vdW-DF2 was 26% off, mostly too low, and misses). The 14 free-energy barriers to a layer's decomposition on metals were 51% off, mostly too high, which misses, and is no better than guessing one value for all (rev-vdW-DF2 was 50% off, and misses). The worst was four times too high, in a perfect layer that left its fragments no free site, and 3 more layers gave no value. The 10 chances that a precursor reacts at a collision were 4.2 decades off, too high in 8, which misses, and is no better than guessing one value for all (rev-vdW-DF2 was 4.0 decades off, too high in 8, and misses). About half of those references are our estimates from the dose that saturates a face, whereas the calculation is for its best site. The 12 chances that H₂ or CH₄ reacts at a collision with a metal were 1.6 decades off, too high in 12, which passes (rev-vdW-DF2 was 1.0 decades off, too high in 10, and passes). The 43 full layers' densities were 27% off, which misses. On metals the outcome was right for 42 of 43 molecules that react on heating, and 18 of 27 that leave whole, which misses. Another 5 of its slowest cases hadn't ended. No rate was checked for a precursor of Mo, Ru or Hf, on a native oxide, or for any precursor on a layer.", "The layer is one packing in a small periodic cell, on an ideal slab, and a missing molecule repeats in every cell. A real layer has a range of gaps, and boundaries and dirt, and can spread aside to make room. A co-reactant can also change it, as by hydrolysing a silane's remaining ligands. So these numbers don't say whether a real film grows. No barrier in a layer has been checked against a measurement.", "Forty cases on layers were searched again, from another seed and with twice the effort. In r²SCAN+rVV10, 76 bound states moved by 0.06 eV on average (5% of the binding), and three were lower by 0.2 to 0.9 eV. 126 reactions' tops moved by 0.15 eV (13% of their mean distance from the gas's level): 12 were lower by 0.2 to 1.3 eV, and 14 higher by 0.2 to 1.0. So the fastest rate at 250 °C moved over a hundredfold on 17 of 75 faces. Both searches share their potentials and their rules for sites, and can miss the same path.", "Outside the rates, energies are electronic ones, extrapolated to no smearing, with no zero-point, thermal or entropy terms and no spin–orbit coupling. They hold for this slab and coverage, and the slab's size wasn't varied for this case.", "These are calculated steps on ideal slabs, and no forecast of whether or where a film grows, even where the methods agree. A rule that we built on such steps called 22 of 50 published cases of selective deposition rightly (44%), where always saying “no selectivity” gets 25.", "The Al₂O₃ slab isn't in its lowest form. The values here count from the slab as it was prepared, unless they say otherwise."], "doubts": ["This is one patch of 1.1 nm² of one glass, whose sites differ from each other and from other patches'."], "on_the_full_layer": {"doubts": ["Some of these results are doubtful; see the notes after them."], "the_layer_alone": {"room_above_the_roomiest_site_Å": 3.2, "gap_eV": {"r²SCAN+rVV10": 3.34, "HSE06-D3(BJ)": 4.23}, "band_edges_from_the_vacuum_eV": {"r²SCAN+rVV10": {"highest_filled": -5.26, "lowest_empty": -1.92}, "HSE06-D3(BJ)": {"highest_filled": -5.93, "lowest_empty": -1.69}}, "dipole_e_Å": -0.13}, "binding": {"value": {"quantity": "adsorption energy of the whole precursor, which is negative where it binds", "eV": {"r²SCAN+rVV10": -0.64, "HSE06-D3(BJ)": -0.67, "optB88-vdW": -0.84, "rev-vdW-DF2": -0.54, "ωB97M-V": -0.71}, "agreement": "The slab's 5 methods with dispersion agree on the sign, and span 0.30 eV, or 47% of r²SCAN+rVV10's value."}, "held_by": "hydrogen bonding of its O to the face's H", "shortest_distances_Å": {"its O to the face's H": 2.09}, "height_of_its_Mo_above_the_undisturbed_layer's_highest_heavy_atom_Å": 1.5, "bader_charge_of_the_bound_molecule_e": -0.02}, "reactions": [{"sort": "loss of its CO to the gas", "equation": "Mo(MeCp)(CO)₂(NO) → Mo(MeCp)(CO)(NO)* + CO", "outcome": "DFT converged a saddle. On the way in between the inhibitors, the potential found no hump that lay above both its own top of the reaction and a level 1.1 eV under the gas.", "doubts": ["Some of these results are doubtful; see the notes after them."], "values": [{"quantity": "energy of the saddle, from the layer and the gas apart", "eV": {"r²SCAN+rVV10": 1.35, "HSE06-D3(BJ)": 1.43, "optB88-vdW": 1.22, "rev-vdW-DF2": 1.64, "ωB97M-V": 1.15}, "agreement": "The slab's 5 methods with dispersion agree on the sign, and span 0.49 eV, or 36% of r²SCAN+rVV10's value."}, {"quantity": "barrier, from the bound precursor to the saddle", "eV": {"r²SCAN+rVV10": 2.0, "HSE06-D3(BJ)": 2.1, "optB88-vdW": 2.06, "rev-vdW-DF2": 2.17, "ωB97M-V": 1.86}, "agreement": "The slab's 5 methods with dispersion span 0.31 eV, or 15% of r²SCAN+rVV10's value."}, {"quantity": "that top less the same reaction's on the clean face, each from its own reactants apart, in its own cell and at its own best site, which needn't be the same one", "eV": {"r²SCAN+rVV10": 1.25, "HSE06-D3(BJ)": 1.3, "optB88-vdW": 1.19, "rev-vdW-DF2": 1.29, "ωB97M-V": 1.34}, "agreement": "The slab's 5 methods with dispersion agree on the sign, and span 0.15 eV, or 12% of r²SCAN+rVV10's value."}, {"quantity": "reaction energy with all the products on the surface, from the layer and the gas apart", "eV": {"r²SCAN+rVV10": 0.74, "HSE06-D3(BJ)": 0.57, "optB88-vdW": 0.56, "rev-vdW-DF2": 1.01, "ωB97M-V": 0.14}, "agreement": "The slab's 5 methods with dispersion agree on the sign, and span 0.87 eV, or 118% of r²SCAN+rVV10's value."}, {"quantity": "reaction energy with its last product in the gas, from the layer and the gas apart", "eV": {"r²SCAN+rVV10": 0.9, "HSE06-D3(BJ)": 0.75, "optB88-vdW": 0.79, "rev-vdW-DF2": 1.16, "ωB97M-V": 0.32}, "agreement": "The slab's 5 methods with dispersion agree on the sign, and span 0.84 eV, or 93% of r²SCAN+rVV10's value."}], "states": [{"state": "the reaction's top", "energy_eV": 1.35, "lengths_Å": {"Mo146–O105": 2.24, "Mo146–C162": 2.56}, "height_of_its_Mo_above_the_undisturbed_layer's_highest_heavy_atom_Å": -1.1, "other_changes_among_the_surface's_own_bonds": "O69–H107 formed, and O79–H107 parted", "bonded_neighbours_Å": {"O105": "H106 0.99, Al75 1.78, Mo146 2.24", "Mo146": "N164 1.77, C160 1.93, C151 2.30, C150 2.31, C152 2.42, C148 2.46, C147 2.48, C162 2.56, O105 2.24", "C162": "O163 1.15, Mo146 2.56"}, "bader_charges_e": {"O105": -1.43, "Mo146": 1.71, "C162": 0.99}, "gap_eV": {"r²SCAN+rVV10": 1.54, "HSE06-D3(BJ)": 2.31}, "dipole_e_Å": -0.26}, {"state": "the products on the surface", "energy_eV": 0.74, "lengths_Å": {"Mo146–O105": 2.1, "Mo146–C162": 7.2}, "height_of_its_Mo_above_the_undisturbed_layer's_highest_heavy_atom_Å": -1.2, "other_changes_among_the_surface's_own_bonds": "O69–H107 formed, and O79–H107 parted", "bonded_neighbours_Å": {"O105": "H106 1.00, Al75 1.76, Mo146 2.10", "Mo146": "N164 1.77, C160 1.95, C151 2.28, C152 2.33, C150 2.35, C147 2.40, C148 2.45, O105 2.10", "C162": "O163 1.13"}, "bader_charges_e": {"O105": -1.42, "Mo146": 1.66, "C162": 1.21}, "gap_eV": {"r²SCAN+rVV10": 2.08, "HSE06-D3(BJ)": 2.86}, "dipole_e_Å": -0.09}, {"state": "the surface without what leaves", "energy_eV": 0.9, "lengths_Å": {"Mo146–O105": 2.1}, "height_of_its_Mo_above_the_undisturbed_layer's_highest_heavy_atom_Å": -1.2, "other_changes_among_the_surface's_own_bonds": "O69–H107 formed, and O79–H107 parted", "bonded_neighbours_Å": {"O105": "H106 1.00, Al75 1.76, Mo146 2.10", "Mo146": "N164 1.77, C160 1.96, C151 2.28, C152 2.32, C150 2.35, C147 2.40, C148 2.44, O105 2.10"}, "bader_charges_e": {"O105": -1.42, "Mo146": 1.66}, "gap_eV": {"r²SCAN+rVV10": 2.08, "HSE06-D3(BJ)": 2.87}, "dipole_e_Å": -0.08}], "notes_on_the_results": {"doubts": ["Its saddle wasn't followed down to the reactants and the products."]}}, {"sort": "exchange of its MeCp with the face's O–H", "equation": "O–H* + Mo(MeCp)(CO)₂(NO) → O–Mo(CO)₂(NO)* + MeCpH"}, {"sort": "an attack at a lone pair of the inhibitor's N", "equation": "[C₄H₁₂NSi]* + Mo(MeCp)(CO)₂(NO) → [C₄H₁₂NSi]Mo(MeCp)(CO)(NO)* + CO", "outcome": "DFT converged a saddle. On the way in between the inhibitors, the potential found no hump that lay above both its own top of the reaction and a level 1.1 eV under the gas.", "doubts": ["Some of these results are doubtful; see the notes after them."], "values": [{"quantity": "energy of the saddle, from the layer and the gas apart", "eV": {"r²SCAN+rVV10": 1.34, "HSE06-D3(BJ)": 1.42, "optB88-vdW": 1.14, "rev-vdW-DF2": 1.43, "ωB97M-V": 1.18}, "agreement": "The slab's 5 methods with dispersion agree on the sign, and span 0.29 eV, or 22% of r²SCAN+rVV10's value."}, {"quantity": "barrier, from the bound precursor to the saddle", "eV": {"r²SCAN+rVV10": 1.98, "HSE06-D3(BJ)": 2.09, "optB88-vdW": 1.97, "rev-vdW-DF2": 1.96, "ωB97M-V": 1.89}, "agreement": "The slab's 5 methods with dispersion span 0.20 eV, or 10% of r²SCAN+rVV10's value."}, {"quantity": "reaction energy with all the products on the surface, from the layer and the gas apart", "eV": {"r²SCAN+rVV10": 0.83, "HSE06-D3(BJ)": 0.74, "optB88-vdW": 0.63, "rev-vdW-DF2": 0.94, "ωB97M-V": 0.28}, "agreement": "The slab's 5 methods with dispersion agree on the sign, and span 0.66 eV, or 80% of r²SCAN+rVV10's value."}, {"quantity": "reaction energy with its last product in the gas, from the layer and the gas apart", "eV": {"r²SCAN+rVV10": 1.02, "HSE06-D3(BJ)": 0.92, "optB88-vdW": 0.87, "rev-vdW-DF2": 1.11, "ωB97M-V": 0.47}, "agreement": "The slab's 5 methods with dispersion agree on the sign, and span 0.64 eV, or 63% of r²SCAN+rVV10's value."}], "states": [{"state": "the reaction's top", "energy_eV": 1.34, "lengths_Å": {"Mo146–N120": 2.65, "Mo146–C160": 2.46}, "height_of_its_Mo_above_the_undisturbed_layer's_highest_heavy_atom_Å": 1.6, "bonded_neighbours_Å": {"N120": "C121 1.46, C119 1.47, Si110 1.80", "Mo146": "N164 1.79, C162 1.95, C152 2.29, C147 2.29, C151 2.39, C148 2.44, C150 2.45, C160 2.46", "C160": "O161 1.15, Mo146 2.46"}, "bader_charges_e": {"N120": -1.43, "Mo146": 1.54, "C160": 0.97}, "gap_eV": {"r²SCAN+rVV10": 1.53, "HSE06-D3(BJ)": 2.17}, "dipole_e_Å": -0.83}, {"state": "the products on the surface", "energy_eV": 0.83, "lengths_Å": {"Mo146–N120": 2.31, "Mo146–C160": 5.91}, "height_of_its_Mo_above_the_undisturbed_layer's_highest_heavy_atom_Å": 1.3, "bonded_neighbours_Å": {"N120": "C121 1.47, C119 1.48, Si110 1.82, Mo146 2.31", "Mo146": "N164 1.79, N120 2.31, C162 1.95, C152 2.35, C147 2.36, C151 2.36, C150 2.38, C148 2.40", "C160": "O161 1.13"}, "bader_charges_e": {"N120": -1.42, "Mo146": 1.49, "C160": 1.2}, "gap_eV": {"r²SCAN+rVV10": 1.5, "HSE06-D3(BJ)": 2.24}, "dipole_e_Å": -0.86}, {"state": "the surface without what leaves", "energy_eV": 1.02, "lengths_Å": {"Mo146–N120": 2.32}, "height_of_its_Mo_above_the_undisturbed_layer's_highest_heavy_atom_Å": 1.4, "bonded_neighbours_Å": {"N120": "C121 1.47, C119 1.48, Si110 1.82, Mo146 2.32", "Mo146": "N164 1.79, N120 2.32, C162 1.94, C147 2.36, C151 2.37, C152 2.37, C150 2.38, C148 2.38"}, "bader_charges_e": {"N120": -1.42, "Mo146": 1.49}, "gap_eV": {"r²SCAN+rVV10": 1.51, "HSE06-D3(BJ)": 2.25}, "dipole_e_Å": -0.85}], "positions_Å": {"the reaction's top": "Si110 2.85 7.65 18.10; C119 2.41 9.77 19.75; N120 1.74 8.59 19.17; C121 0.60 9.06 18.38; Mo146 0.70 7.06 21.06; C147 -0.79 5.49 21.82; C148 -1.63 6.64 21.64; C149 -2.41 7.33 22.70; C150 -1.61 6.94 20.26; C151 -0.81 5.98 19.57; C152 -0.33 5.07 20.54; H153 -0.63 4.98 22.76; H154 -1.82 7.48 23.61; H155 -3.29 6.74 22.96; H156 -2.76 8.31 22.36; H157 -2.12 7.78 19.80; H158 -0.67 5.92 18.50; H159 0.30 4.21 20.35; C160 -0.13 9.35 21.40; O161 -0.56 9.99 22.25; C162 1.14 7.57 22.89; O163 1.30 7.74 24.02; N164 2.25 6.16 20.97; O165 3.11 5.33 20.94"}, "notes_on_the_results": {"doubts": ["Its saddle wasn't followed down to the reactants and the products."]}}], "rates": {"celsius": [150, 250, 350], "gas_pressure_Pa": 10, "log10_collisions_with_a_site_per_second": [4.2, 4.2, 4.1], "the_whole_molecule": {"vibrations": "estimated", "entropy_of_adsorption_J_per_mol_K_at_250_C_and_1_bar": -191, "desorption": {"log10_prefactor_per_second_at_250_C": 17.9, "arrhenius_activation_energy_eV_at_250_C": {"r²SCAN+rVV10": 0.53, "optB88-vdW": 0.72, "HSE06-D3(BJ)": 0.56, "ωB97M-V": 0.6}, "log10_rate_constant_per_second": {"r²SCAN+rVV10": [11.5, 12.8, "at once"], "rev-vdW-DF2": [12.8, "at once", "at once"], "optB88-vdW": [9.2, 10.9, 12.0], "HSE06-D3(BJ)": [11.2, 12.5, "at once"], "ωB97M-V": [10.8, 12.1, 13.1], "spread": [3.6, null, null]}}, "log10_share_of_sites_taken_if_it_did_not_react": {"r²SCAN+rVV10": [-7.3, -8.6, -9.5], "rev-vdW-DF2": [-8.6, -9.7, -10.3], "optB88-vdW": [-5.0, -6.8, -7.9], "HSE06-D3(BJ)": [-7.0, -8.4, -9.3], "ωB97M-V": [-6.6, -8.0, -8.9], "spread": [3.6, 2.9, 2.4]}}, "reactions": [{"equation": "Mo(MeCp)(CO)₂(NO) → Mo(MeCp)(CO)(NO)* + CO", "vibrations": "estimated", "over_its_transition_state_from_the_bound_molecule": {"log10_prefactor_per_second_at_250_C": 11.2, "log10_rate_constant_per_second": {"r²SCAN+rVV10": [-12.3, -7.8, -4.7], "rev-vdW-DF2": [-14.4, -9.5, -6.2], "optB88-vdW": [-13.0, -8.4, -5.2], "HSE06-D3(BJ)": [-13.5, -8.8, -5.5], "ωB97M-V": [-10.6, -6.5, -3.6], "spread": [3.8, 3.0, 2.6]}}, "log10_rate_per_site_per_second_if_it_were_the_only_reaction": {"r²SCAN+rVV10": [-19.6, -16.4, -14.2], "rev-vdW-DF2": [-23.0, -19.1, -16.5], "optB88-vdW": [-18.0, -15.1, -13.1], "HSE06-D3(BJ)": [-20.5, -17.1, -14.8], "ωB97M-V": [-17.2, -14.5, -12.6], "spread": [5.8, 4.6, 3.9]}}, {"equation": "O–H* + Mo(MeCp)(CO)₂(NO) → O–Mo(CO)₂(NO)* + MeCpH"}, {"equation": "[C₄H₁₂NSi]* + Mo(MeCp)(CO)₂(NO) → [C₄H₁₂NSi]Mo(MeCp)(CO)(NO)* + CO, where the inhibitor's group is in square brackets", "vibrations": "estimated", "over_its_transition_state_from_the_bound_molecule": {"log10_prefactor_per_second_at_250_C": 12.1, "arrhenius_activation_energy_eV_at_250_C": {"r²SCAN+rVV10": 1.95, "rev-vdW-DF2": 1.94, "optB88-vdW": 1.95, "HSE06-D3(BJ)": 2.06, "ωB97M-V": 1.86}, "log10_rate_constant_per_second": {"r²SCAN+rVV10": [-11.2, -6.7, -3.7], "rev-vdW-DF2": [-11.0, -6.6, -3.6], "optB88-vdW": [-11.1, -6.7, -3.6], "HSE06-D3(BJ)": [-12.4, -7.7, -4.5], "ωB97M-V": [-10.1, -5.8, -3.0], "spread": [2.3, 1.9, 1.5]}}, "log10_reverse_rate_constant_per_second": {"r²SCAN+rVV10": [5.9, 7.0, 7.8], "rev-vdW-DF2": [6.2, 7.2, 8.0], "optB88-vdW": [5.9, 7.0, 7.8], "HSE06-D3(BJ)": [3.9, 5.4, 6.5], "ωB97M-V": [1.2, 3.2, 4.6], "spread": [5.0, 4.0, 3.4]}, "desorption_of_its_by_product": "at once", "log10_chance_that_a_colliding_molecule_reacts_before_it_leaves": {"r²SCAN+rVV10": [-22.7, -19.5, -17.3], "rev-vdW-DF2": [-23.8, -20.4, -18.0], "optB88-vdW": [-20.3, -17.6, -15.7], "HSE06-D3(BJ)": [-23.6, -20.3, -17.9], "ωB97M-V": [-20.8, -18.0, -16.0], "spread": [3.5, 2.8, 2.3]}, "log10_rate_per_site_per_second_if_it_were_the_only_reaction": {"r²SCAN+rVV10": [-18.5, -15.4, -13.2], "rev-vdW-DF2": [-19.6, -16.2, -13.9], "optB88-vdW": [-16.1, -13.4, -11.5], "HSE06-D3(BJ)": [-19.4, -16.1, -13.8], "ωB97M-V": [-16.6, -13.8, -11.9], "spread": [3.5, 2.8, 2.4]}}]}, "notes_on_the_results": {"doubts": ["D3's coefficients for Mo switch near these structures, by a step of about 0.12 eV for each such atom, so HSE06-D3(BJ)'s values are less sure."]}}, "on_the_layer_with_one_molecule_missing": {"doubts": ["Some of these results are doubtful; see the notes after them."], "the_layer_alone": {"room_above_the_roomiest_site_Å": 4.9, "gap_eV": {"r²SCAN+rVV10": 3.9, "HSE06-D3(BJ)": 4.78}, "band_edges_from_the_vacuum_eV": {"r²SCAN+rVV10": {"highest_filled": -5.75, "lowest_empty": -1.85}, "HSE06-D3(BJ)": {"highest_filled": -6.41, "lowest_empty": -1.63}}, "dipole_e_Å": -0.07}, "binding": {"value": {"quantity": "adsorption energy of the whole precursor, which is negative where it binds", "eV": {"r²SCAN+rVV10": -1.07, "HSE06-D3(BJ)": -1.09, "optB88-vdW": -1.21, "rev-vdW-DF2": -0.88, "ωB97M-V": -1.25}, "agreement": "The slab's 5 methods with dispersion agree on the sign, and span 0.37 eV, or 35% of r²SCAN+rVV10's value."}, "held_by": "bonding of its O to the face's Al", "shortest_distances_Å": {"its O to the face's Al": 2.09}, "height_of_its_Mo_above_the_undisturbed_layer's_highest_heavy_atom_Å": 0.0, "bader_charge_of_the_bound_molecule_e": -0.03}, "reactions": [{"sort": "loss of its CO to the gas", "equation": "Mo(MeCp)(CO)₂(NO) → Mo(MeCp)(CO)(NO)* + CO", "outcome": "DFT converged a saddle. On the way in between the inhibitors, the potential found no hump that lay above both its own top of the reaction and a level 1.1 eV under the gas.", "doubts": ["Some of these results are doubtful; see the notes after them."], "values": [{"quantity": "energy of the saddle, from the layer and the gas apart", "eV": {"r²SCAN+rVV10": 0.27, "HSE06-D3(BJ)": 0.29, "optB88-vdW": 0.1, "rev-vdW-DF2": 0.51, "ωB97M-V": -0.07}, "agreement": "The slab's 5 methods with dispersion disagree on the sign, and span 0.58 eV, or 215% of r²SCAN+rVV10's value."}, {"quantity": "barrier, from the bound precursor to the saddle", "eV": {"r²SCAN+rVV10": 1.34, "HSE06-D3(BJ)": 1.38, "optB88-vdW": 1.31, "rev-vdW-DF2": 1.39, "ωB97M-V": 1.18}, "agreement": "The slab's 5 methods with dispersion span 0.21 eV, or 16% of r²SCAN+rVV10's value."}, {"quantity": "that top less the same reaction's on the clean face, each from its own reactants apart, in its own cell and at its own best site, which needn't be the same one", "eV": {"r²SCAN+rVV10": 0.16, "HSE06-D3(BJ)": 0.16, "optB88-vdW": 0.06, "rev-vdW-DF2": 0.17, "ωB97M-V": 0.12}, "agreement": "The slab's 5 methods with dispersion agree on the sign, and span 0.11 eV, or 69% of r²SCAN+rVV10's value."}, {"quantity": "reaction energy with all the products on the surface, from the layer and the gas apart", "eV": {"r²SCAN+rVV10": -0.3, "HSE06-D3(BJ)": -0.43, "optB88-vdW": -0.46, "rev-vdW-DF2": -0.04, "ωB97M-V": -0.89}, "agreement": "The slab's 5 methods with dispersion agree on the sign, and span 0.85 eV, or 283% of r²SCAN+rVV10's value."}, {"quantity": "reaction energy with its last product in the gas, from the layer and the gas apart", "eV": {"r²SCAN+rVV10": -0.18, "HSE06-D3(BJ)": -0.32, "optB88-vdW": -0.31, "rev-vdW-DF2": 0.03, "ωB97M-V": -0.81}, "agreement": "The slab's 5 methods with dispersion lie on both sides of zero, and span 0.84 eV, or 467% of r²SCAN+rVV10's value."}], "states": [{"state": "the reaction's top", "energy_eV": 0.27, "lengths_Å": {"Mo129–O106": 2.22, "Mo129–C143": 2.37}, "height_of_its_Mo_above_the_undisturbed_layer's_highest_heavy_atom_Å": -0.6, "bonded_neighbours_Å": {"O106": "H107 0.96, Al75 1.81, Mo129 2.22", "Mo129": "N147 1.76, C145 1.94, C135 2.36, C143 2.37, C134 2.45, C130 2.46, O106 2.22", "C143": "O144 1.13, Mo129 2.37"}, "bader_charges_e": {"O106": -1.36, "Mo129": 1.7, "C143": 1.11}, "gap_eV": {"r²SCAN+rVV10": 2.05, "HSE06-D3(BJ)": 2.86}, "dipole_e_Å": 0.09}, {"state": "the products on the surface", "energy_eV": -0.3, "lengths_Å": {"Mo129–O106": 2.22, "Mo129–C143": 5.11}, "height_of_its_Mo_above_the_undisturbed_layer's_highest_heavy_atom_Å": -0.6, "other_changes_among_the_surface's_own_bonds": "O70–Al84 formed", "bonded_neighbours_Å": {"O106": "H107 0.96, Al75 1.81, Mo129 2.22", "Mo129": "N147 1.76, C145 1.95, C134 2.28, C135 2.28, C133 2.38, C130 2.39, C131 2.45, O106 2.22", "C143": "O144 1.13"}, "bader_charges_e": {"O106": -1.36, "Mo129": 1.65, "C143": 1.2}, "gap_eV": {"r²SCAN+rVV10": 2.23, "HSE06-D3(BJ)": 3.15}, "dipole_e_Å": 0.15}, {"state": "the surface without what leaves", "energy_eV": -0.18, "lengths_Å": {"Mo129–O106": 2.2}, "height_of_its_Mo_above_the_undisturbed_layer's_highest_heavy_atom_Å": -0.6, "other_changes_among_the_surface's_own_bonds": "O70–Al84 formed", "bonded_neighbours_Å": {"O106": "H107 0.96, Al75 1.80, Mo129 2.20", "Mo129": "N147 1.76, C145 1.96, C133 2.30, C134 2.32, C131 2.37, C135 2.41, C130 2.42, O106 2.20"}, "bader_charges_e": {"O106": -1.36, "Mo129": 1.65}, "gap_eV": {"r²SCAN+rVV10": 2.2, "HSE06-D3(BJ)": 3.13}, "dipole_e_Å": 0.06}], "positions_Å": {"the reaction's top": "Al75 9.13 2.50 15.76; Al89 7.58 5.62 15.39; O106 9.99 2.67 17.34; H107 10.15 1.82 17.76; Mo129 9.12 4.00 18.89; C130 10.46 3.01 20.71; C131 11.49 3.94 20.31; C132 12.82 3.59 19.74; C133 11.01 5.23 20.54; C134 9.66 5.14 20.99; C135 9.38 3.76 21.23; H136 10.58 1.94 20.79; H137 13.49 4.45 19.76; H138 12.74 3.26 18.70; H139 13.29 2.78 20.30; H140 11.52 6.14 20.28; H141 9.03 5.96 21.29; H142 8.51 3.37 21.74; C143 10.75 5.34 17.82; O144 11.72 5.64 17.32; C145 7.77 2.70 19.38; O146 6.95 1.93 19.67; N147 7.91 4.86 17.95; O148 7.04 5.42 17.27"}, "notes_on_the_results": {"doubts": ["Its saddle wasn't followed down to the reactants and the products."]}}, {"sort": "exchange of its MeCp with the face's O–H", "equation": "O–H* + Mo(MeCp)(CO)₂(NO) → O–Mo(CO)₂(NO)* + MeCpH", "outcome": "DFT converged a saddle, which in the learned potential leads from the whole precursor to the products. On the way in between the inhibitors, the potential found no hump that lay above both its own top of the reaction and a level 1.1 eV under the gas.", "values": [{"quantity": "energy of the saddle, from the layer and the gas apart", "eV": {"r²SCAN+rVV10": 0.44, "HSE06-D3(BJ)": 0.48, "optB88-vdW": 0.24, "rev-vdW-DF2": 0.61, "ωB97M-V": 0.55}, "agreement": "The slab's 5 methods with dispersion agree on the sign, and span 0.37 eV, or 84% of r²SCAN+rVV10's value."}, {"quantity": "barrier, from the bound precursor to the saddle", "eV": {"r²SCAN+rVV10": 1.51, "HSE06-D3(BJ)": 1.57, "optB88-vdW": 1.45, "rev-vdW-DF2": 1.48, "ωB97M-V": 1.8}, "agreement": "The slab's 5 methods with dispersion span 0.35 eV, or 23% of r²SCAN+rVV10's value."}, {"quantity": "that top less the same reaction's on the clean face, each from its own reactants apart, in its own cell and at its own best site, which needn't be the same one", "eV": {"r²SCAN+rVV10": 0.26, "HSE06-D3(BJ)": 0.27, "optB88-vdW": 0.24, "rev-vdW-DF2": 0.3, "ωB97M-V": -0.07}, "agreement": "The slab's 5 methods with dispersion disagree on the sign, and span 0.37 eV, or 142% of r²SCAN+rVV10's value."}, {"quantity": "reaction energy with all the products on the surface, from the layer and the gas apart", "eV": {"r²SCAN+rVV10": 0.14, "HSE06-D3(BJ)": 0.19, "optB88-vdW": -0.12, "rev-vdW-DF2": 0.3, "ωB97M-V": 0.14}, "agreement": "The slab's 5 methods with dispersion disagree on the sign, and span 0.42 eV, or 300% of r²SCAN+rVV10's value."}, {"quantity": "reaction energy with its last product in the gas, from the layer and the gas apart", "eV": {"r²SCAN+rVV10": 0.66, "HSE06-D3(BJ)": 0.72, "optB88-vdW": 0.5, "rev-vdW-DF2": 0.76, "ωB97M-V": 0.79}, "agreement": "The slab's 5 methods with dispersion agree on the sign, and span 0.29 eV, or 44% of r²SCAN+rVV10's value."}], "notes": ["HSE06-D3(BJ)'s values are less sure, since the program warned of the reaction's top and the products on the surface (dispersion reference change)."], "states": [{"state": "the reaction's top", "energy_eV": 0.44, "lengths_Å": {"H107–C130": 1.24, "Mo129–O106": 2.06, "O106–H107": 1.42, "Mo129–C130": 3.13, "Mo129–C131": 3.12, "Mo129–C133": 2.68, "Mo129–C134": 2.46, "Mo129–C135": 2.77}, "height_of_its_Mo_above_the_undisturbed_layer's_highest_heavy_atom_Å": -0.7, "bonded_neighbours_Å": {"O106": "Al75 1.76, Mo129 2.06", "H107": "C130 1.24", "Mo129": "N147 1.75, C145 2.00, C143 2.01, C134 2.46, C133 2.68, O106 2.06", "C130": "H136 1.09, H107 1.24, C131 1.47, C135 1.47"}, "bader_charges_e": {"O106": -1.38, "H107": 0.33, "Mo129": 1.77, "C130": -0.15}, "gap_eV": {"r²SCAN+rVV10": 2.3, "HSE06-D3(BJ)": 3.15}, "dipole_e_Å": 0.18}, {"state": "the products on the surface", "energy_eV": 0.14, "lengths_Å": {"H107–C130": 1.1, "Mo129–O106": 1.95, "O106–H107": 2.18, "Mo129–C130": 3.23, "Mo129–C131": 3.55, "Mo129–C133": 3.17, "Mo129–C134": 2.47, "Mo129–C135": 2.44}, "height_of_its_Mo_above_the_undisturbed_layer's_highest_heavy_atom_Å": -0.9, "bonded_neighbours_Å": {"O106": "Al75 1.75, Mo129 1.95", "H107": "C130 1.10", "Mo129": "N147 1.76, O106 1.95, C143 2.01, C145 2.07, C135 2.44, C134 2.47", "C130": "H136 1.10, H107 1.10, C131 1.50, C135 1.50"}, "bader_charges_e": {"O106": -1.38, "H107": 0.1, "Mo129": 1.83, "C130": 0.01}, "gap_eV": {"r²SCAN+rVV10": 2.07, "HSE06-D3(BJ)": 2.88}, "dipole_e_Å": 0.23}, {"state": "the surface without what leaves", "energy_eV": 0.66, "lengths_Å": {"Mo129–O106": 1.88}, "height_of_its_Mo_above_the_undisturbed_layer's_highest_heavy_atom_Å": -1.6, "other_changes_among_the_surface's_own_bonds": "O70–Al84 formed", "bonded_neighbours_Å": {"O106": "Al75 1.76, Mo129 1.88", "Mo129": "N147 1.79, O106 1.88, O90 2.48, C145 1.96, C143 2.00"}, "bader_charges_e": {"O106": -1.33, "Mo129": 1.83}, "gap_eV": {"r²SCAN+rVV10": 2.49, "HSE06-D3(BJ)": 3.3}, "dipole_e_Å": -0.24}]}, {"sort": "an attack at a lone pair of the inhibitor's N", "equation": "[C₄H₁₂NSi]* + Mo(MeCp)(CO)₂(NO) → [C₄H₁₂NSi]Mo(MeCp)(CO)(NO)* + CO", "outcome": "DFT converged a saddle. On the way in between the inhibitors, the potential found no hump that lay above both its own top of the reaction and a level 1.1 eV under the gas.", "doubts": ["Some of these results are doubtful; see the notes after them."], "values": [{"quantity": "energy of the saddle, from the layer and the gas apart", "eV": {"r²SCAN+rVV10": 1.07, "HSE06-D3(BJ)": 1.11, "optB88-vdW": 0.86, "rev-vdW-DF2": 1.2, "ωB97M-V": 0.91}, "agreement": "The slab's 5 methods with dispersion agree on the sign, and span 0.34 eV, or 32% of r²SCAN+rVV10's value."}, {"quantity": "barrier, from the bound precursor to the saddle", "eV": {"r²SCAN+rVV10": 2.14, "HSE06-D3(BJ)": 2.21, "optB88-vdW": 2.07, "rev-vdW-DF2": 2.08, "ωB97M-V": 2.16}, "agreement": "The slab's 5 methods with dispersion span 0.14 eV, or 7% of r²SCAN+rVV10's value."}, {"quantity": "reaction energy with all the products on the surface, from the layer and the gas apart", "eV": {"r²SCAN+rVV10": 0.55, "HSE06-D3(BJ)": 0.44, "optB88-vdW": 0.35, "rev-vdW-DF2": 0.73, "ωB97M-V": 0.0}, "agreement": "The slab's 5 methods with dispersion span 0.73 eV, or 133% of r²SCAN+rVV10's value."}, {"quantity": "reaction energy with its last product in the gas, from the layer and the gas apart", "eV": {"r²SCAN+rVV10": 0.77, "HSE06-D3(BJ)": 0.67, "optB88-vdW": 0.62, "rev-vdW-DF2": 0.9, "ωB97M-V": 0.22}, "agreement": "The slab's 5 methods with dispersion agree on the sign, and span 0.68 eV, or 88% of r²SCAN+rVV10's value."}], "states": [{"state": "the reaction's top", "energy_eV": 1.07, "lengths_Å": {"Mo129–N121": 2.7, "Mo129–C143": 2.41}, "height_of_its_Mo_above_the_undisturbed_layer's_highest_heavy_atom_Å": -0.3, "bonded_neighbours_Å": {"N121": "C122 1.47, C120 1.47, Si111 1.80", "Mo129": "N147 1.79, C145 1.94, C130 2.32, C131 2.33, C133 2.37, C135 2.39, C134 2.40, C143 2.41", "C143": "O144 1.15, Mo129 2.41"}, "bader_charges_e": {"N121": -1.43, "Mo129": 1.56, "C143": 0.98}, "gap_eV": {"r²SCAN+rVV10": 1.78, "HSE06-D3(BJ)": 2.55}, "dipole_e_Å": 0.15}, {"state": "the products on the surface", "energy_eV": 0.55, "lengths_Å": {"Mo129–N121": 2.31, "Mo129–C143": 4.85}, "height_of_its_Mo_above_the_undisturbed_layer's_highest_heavy_atom_Å": -0.3, "bonded_neighbours_Å": {"N121": "C122 1.48, C120 1.48, Si111 1.83, Mo129 2.31", "Mo129": "N147 1.78, N121 2.31, C145 1.95, C130 2.32, C131 2.36, C135 2.36, C133 2.40, C134 2.41", "C143": "O144 1.13"}, "bader_charges_e": {"N121": -1.43, "Mo129": 1.53, "C143": 1.21}, "gap_eV": {"r²SCAN+rVV10": 2.35, "HSE06-D3(BJ)": 3.19}, "dipole_e_Å": 0.12}, {"state": "the surface without what leaves", "energy_eV": 0.77, "lengths_Å": {"Mo129–N121": 2.31}, "height_of_its_Mo_above_the_undisturbed_layer's_highest_heavy_atom_Å": -0.3, "bonded_neighbours_Å": {"N121": "C122 1.48, C120 1.48, Si111 1.83, Mo129 2.31", "Mo129": "N147 1.77, N121 2.31, C145 1.95, C130 2.30, C131 2.33, C135 2.38, C133 2.40, C134 2.43"}, "bader_charges_e": {"N121": -1.43, "Mo129": 1.53}, "gap_eV": {"r²SCAN+rVV10": 2.37, "HSE06-D3(BJ)": 3.25}, "dipole_e_Å": 0.19}], "notes_on_the_results": {"doubts": ["Its saddle wasn't followed down to the reactants and the products."]}}], "rates": {"celsius": [150, 250, 350], "gas_pressure_Pa": 10, "log10_collisions_with_a_site_per_second": [4.2, 4.2, 4.1], "the_whole_molecule": {"vibrations": "estimated", "entropy_of_adsorption_J_per_mol_K_at_250_C_and_1_bar": -194, "desorption": {"log10_prefactor_per_second_at_250_C": 18.1, "arrhenius_activation_energy_eV_at_250_C": {"r²SCAN+rVV10": 0.97, "rev-vdW-DF2": 0.78, "optB88-vdW": 1.11, "HSE06-D3(BJ)": 0.99, "ωB97M-V": 1.15}, "log10_rate_constant_per_second": {"r²SCAN+rVV10": [6.5, 8.8, 10.2], "rev-vdW-DF2": [8.8, 10.6, 11.8], "optB88-vdW": [4.9, 7.4, 9.1], "HSE06-D3(BJ)": [6.3, 8.6, 10.1], "ωB97M-V": [4.4, 7.0, 8.8], "spread": [4.4, 3.6, 3.0]}}, "log10_share_of_sites_taken_if_it_did_not_react": {"r²SCAN+rVV10": [-2.3, -4.6, -6.1], "rev-vdW-DF2": [-4.6, -6.5, -7.7], "optB88-vdW": [-0.8, -3.3, -5.0], "HSE06-D3(BJ)": [-2.1, -4.4, -6.0], "ωB97M-V": [-0.4, -2.8, -4.6], "spread": [4.2, 3.7, 3.1]}}, "reactions": [{"equation": "Mo(MeCp)(CO)₂(NO) → Mo(MeCp)(CO)(NO)* + CO", "vibrations": "calculated and estimated", "over_its_transition_state_from_the_bound_molecule": {"log10_prefactor_per_second_at_250_C": 11.9, "arrhenius_activation_energy_eV_at_250_C": {"r²SCAN+rVV10": 1.32, "rev-vdW-DF2": 1.38, "optB88-vdW": 1.29, "HSE06-D3(BJ)": 1.37, "ωB97M-V": 1.17}, "log10_rate_constant_per_second": {"r²SCAN+rVV10": [-3.8, -0.8, 1.2], "rev-vdW-DF2": [-4.4, -1.3, 0.8], "optB88-vdW": [-3.4, -0.5, 1.5], "HSE06-D3(BJ)": [-4.3, -1.2, 0.9], "ωB97M-V": [-2.0, 0.7, 2.5], "spread": [2.4, 2.0, 1.7]}}, "log10_reverse_rate_constant_per_second": {"r²SCAN+rVV10": [5.2, 6.5, 7.3], "rev-vdW-DF2": [5.4, 6.7, 7.5], "optB88-vdW": [5.3, 6.6, 7.4], "HSE06-D3(BJ)": [3.5, 5.1, 6.2], "ωB97M-V": [2.2, 4.1, 5.3], "spread": [3.2, 2.6, 2.2]}, "desorption_of_its_by_product": "at once", "log10_chance_that_a_colliding_molecule_reacts_before_it_leaves": {"r²SCAN+rVV10": [-10.3, -9.6, -9.0], "rev-vdW-DF2": [-13.3, -11.9, -11.0], "optB88-vdW": [-8.3, -7.9, -7.6], "HSE06-D3(BJ)": [-10.6, -9.8, -9.2], "ωB97M-V": [-6.3, -6.3, -6.3], "spread": [7.0, 5.6, 4.7]}, "log10_rate_per_site_per_second_if_it_were_the_only_reaction": {"r²SCAN+rVV10": [-6.1, -5.4, -4.9], "rev-vdW-DF2": [-9.1, -7.8, -6.9], "optB88-vdW": [-4.2, -3.8, -3.5], "HSE06-D3(BJ)": [-6.4, -5.6, -5.1], "ωB97M-V": [-2.4, -2.2, -2.2], "spread": [6.7, 5.6, 4.7]}}, {"equation": "O–H* + Mo(MeCp)(CO)₂(NO) → O–Mo(CO)₂(NO)* + MeCpH", "vibrations": "calculated and estimated", "over_its_transition_state_from_the_bound_molecule": {"log10_prefactor_per_second_at_250_C": 11.6, "log10_rate_constant_per_second": {"r²SCAN+rVV10": [-5.1, -1.9, 0.3], "rev-vdW-DF2": [-4.8, -1.6, 0.5], "optB88-vdW": [-4.4, -1.3, 0.8], "HSE06-D3(BJ)": [-5.8, -2.5, -0.2], "ωB97M-V": [-8.5, -4.7, -2.1], "spread": [4.1, 3.4, 2.9]}}, "log10_rate_per_site_per_second_if_it_were_the_only_reaction": {"r²SCAN+rVV10": [-7.4, -6.5, -5.9], "rev-vdW-DF2": [-9.4, -8.1, -7.2], "optB88-vdW": [-5.1, -4.6, -4.2], "HSE06-D3(BJ)": [-7.9, -6.9, -6.2], "ωB97M-V": [-8.9, -7.5, -6.7], "spread": [4.3, 3.5, 3.0]}}, {"equation": "[C₄H₁₂NSi]* + Mo(MeCp)(CO)₂(NO) → [C₄H₁₂NSi]Mo(MeCp)(CO)(NO)* + CO, where the inhibitor's group is in square brackets", "vibrations": "estimated", "over_its_transition_state_from_the_bound_molecule": {"log10_prefactor_per_second_at_250_C": 12.2, "log10_rate_constant_per_second": {"r²SCAN+rVV10": [-13.0, -8.2, -4.9], "rev-vdW-DF2": [-12.3, -7.6, -4.4], "optB88-vdW": [-12.2, -7.5, -4.3], "HSE06-D3(BJ)": [-13.8, -8.9, -5.5], "ωB97M-V": [-13.3, -8.4, -5.1], "spread": [1.6, 1.4, 1.2]}}, "log10_rate_per_site_per_second_if_it_were_the_only_reaction": {"r²SCAN+rVV10": [-15.3, -12.8, -11.0], "rev-vdW-DF2": [-16.9, -14.1, -12.1], "optB88-vdW": [-12.9, -10.8, -9.3], "HSE06-D3(BJ)": [-15.9, -13.3, -11.4], "ωB97M-V": [-13.7, -11.3, -9.7], "spread": [4.0, 3.3, 2.8]}}]}, "notes_on_the_results": {"doubts": ["D3's coefficients for Mo switch near these structures, by a step of about 0.10 eV for each such atom, so HSE06-D3(BJ)'s values are less sure."]}}, "run_times": ["annealing of the layer with the learned potential PET-MAD and D3(BJ), 2 runs (128 to 145 atoms): 451 to 628 s each on 16 vCPUs (AMD EPYC, Intel Xeon).", "search for the precursor's poses on the layer with the learned potential PET-MAD and D3(BJ), 2 runs (148 to 165 atoms): 630 to 1,121 s each on 16 vCPUs (AMD EPYC, Intel Xeon).", "search for the precursor's reaction in the layer with the learned potential PET-MAD and D3(BJ), 6 runs (148 to 165 atoms): 2,042 to 4,243 s each on 16 vCPUs (AMD EPYC, Intel Xeon).", "r²SCAN+rVV10 relaxation of a molecule in the DFT code, with the learned potential PET-MAD choosing the steps (20 atoms): 102 s on 16 vCPUs (Intel Xeon).", "r²SCAN+rVV10 single point of a molecule in the DFT code, with a search for lower electronic states (20 atoms): 65 s on 16 vCPUs (AMD EPYC).", "r²SCAN+rVV10 relaxation, with the learned potential PET-MAD choosing the steps, 25 runs (128 to 165 atoms): 29 to 230 s each on 16 vCPUs (AMD EPYC, Intel Xeon).", "anneals by molecular dynamics, and relaxations with a learned potential, and not DFT, 8 runs (148 to 165 atoms): 40 to 183 s each on one shared H100.", "r²SCAN+rVV10 single point, with a search for lower electronic states, 22 runs (128 to 165 atoms): 67 to 503 s each on 16 vCPUs (AMD EPYC, Intel Xeon).", "r²SCAN+rVV10 search for a saddle in the DFT code, with the learned potential PET-MAD choosing the steps, 7 runs (148 to 165 atoms): 96 to 1,082 s each on 16 vCPUs (AMD EPYC, Intel Xeon).", "r²SCAN+rVV10 relaxation of a molecule in the DFT code, with the learned potential PET-MAD choosing the steps, 2 runs (2 to 14 atoms): 14 to 28 s each on 8 vCPUs (AMD EPYC).", "r²SCAN+rVV10 single point of a molecule in the DFT code, with a search for lower electronic states, 2 runs (2 to 14 atoms): 18 to 49 s each on 8 vCPUs (AMD EPYC).", "rev-vdW-DF2 single point, with a search for lower electronic states, 2 runs (128 to 145 atoms): 35 to 54 s each on 16 vCPUs (AMD EPYC).", "optB88-vdW single point, with a search for lower electronic states, 2 runs (128 to 145 atoms): 49 to 72 s each on 16 vCPUs (AMD EPYC, Intel Xeon).", "HSE06-D3(BJ) single point, with a search for lower electronic states (145 atoms): 19 s on one H200.", "ωB97M-V single point, with a search for lower electronic states, 2 runs (128 to 145 atoms): 25 to 27 s each on one H200.", "rev-vdW-DF2 single point of a molecule in the DFT code, with a search for lower electronic states (20 atoms): 19 s on 16 vCPUs (AMD EPYC).", "optB88-vdW single point of a molecule in the DFT code, with a search for lower electronic states (20 atoms): 22 s on 16 vCPUs (AMD EPYC).", "HSE06-D3(BJ) single point of a molecule in the DFT code, with a search for lower electronic states (20 atoms): 12 s on one H100.", "ωB97M-V single point of a molecule in the DFT code, with a search for lower electronic states (20 atoms): 24 s on one H100.", "rev-vdW-DF2 single point of a molecule in the DFT code, with a search for lower electronic states, 2 runs (2 to 14 atoms): 12 to 30 s each on 8 vCPUs (AMD EPYC).", "optB88-vdW single point of a molecule in the DFT code, with a search for lower electronic states, 2 runs (2 to 14 atoms): 10 to 28 s each on 8 vCPUs (AMD EPYC).", "HSE06-D3(BJ) single point of a molecule in the DFT code, with a search for lower electronic states, 2 runs (2 to 14 atoms): 11 to 113 s each on 8 vCPUs (AMD EPYC, Intel Xeon).", "ωB97M-V single point of a molecule in the DFT code, with a search for lower electronic states, 2 runs (2 to 14 atoms): 28 to 274 s each on 8 vCPUs (AMD EPYC, Intel Xeon).", "rev-vdW-DF2 single points on 10 structures in the DFT code, with a search for lower electronic states, 2 runs (148 to 165 atoms): 721 to 1,030 s each on 16 vCPUs (AMD EPYC, Intel Xeon).", "optB88-vdW single points on 10 structures in the DFT code, with a search for lower electronic states, 2 runs (148 to 165 atoms): 443 to 1,268 s each on 16 vCPUs (AMD EPYC, Intel Xeon).", "HSE06-D3(BJ) single points on 10 structures in the DFT code, with a search for lower electronic states, 2 runs (148 to 165 atoms): 3,206 to 4,275 s each on 16 vCPUs (Intel Xeon).", "ωB97M-V single points on 10 structures in the DFT code, with a search for lower electronic states, 2 runs (148 to 165 atoms): 19,990 to 21,288 s each on 16 vCPUs (Intel Xeon).", "HSE06-D3(BJ) single point, with a search for lower electronic states (128 atoms): 20 s on one H100.", "r²SCAN+rVV10 force constants by finite differences in the DFT code, 6 runs (20 to 148 atoms): 251 to 1,695 s each on 16 vCPUs (AMD EPYC, Intel Xeon)."]}